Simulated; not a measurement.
{"formula": "Ag2GeS3", "space_group": "Imm2", "property": "elastic stiffness", "method": {"name": "r²SCAN, from the stresses under strains of about 1% with the atoms relaxed, at 0 K", "program": "dft", "known_error": "In our tests of r²SCAN on semiconductors and insulators without moments, the bulk modulus was typically 6% from the measured one (167 crystals), and the shear modulus 4%, mostly too high (57)."}, "notes": ["The constants are the independent ones, in Voigt's notation, with x along a and y in the plane of a and b.", "The first three moduli are a polycrystal's, as Hill's means of Reuss's and Voigt's bounds, and they give the sound speeds and the Debye temperature. The hydrostatic bulk modulus is a single crystal's, in the limit of zero pressure. The minimum conductivity is Cahill's estimate of what vibrations alone would carry in the same solid fully disordered, at high temperature, and isn't the crystal's.", "An elastically stable crystal can still have unstable vibrations.", "The remaining notes are on the crystal's structure and ground state.", "r²SCAN puts Cu's and Ag's filled d levels too high, so such a compound's gap is typically 0.6 to 1.1 eV too narrow, and can close."], "caution": "Some of these results are doubtful; see the notes after them.", "values": {"bulk_modulus_GPa": 57.5, "shear_modulus_GPa": 11.6, "young_modulus_GPa": 32.7, "poisson_ratio": 0.41, "elastically_stable": true, "elastic_constants_GPa": {"C11": 74.7, "C12": 36.5, "C13": 49.5, "C22": 78.4, "C23": 60.2, "C33": 82.0, "C44": 20.2, "C55": 21.8, "C66": 2.9}, "density_g_per_cm3": 4.78, "hydrostatic_bulk_modulus_GPa": 56.4, "bulk_modulus_bounds_GPa": [56.4, 58.6], "shear_modulus_bounds_GPa": [8.4, 14.9], "universal_anisotropy_index": 4.0, "bulk_over_shear_modulus": 4.94, "young_moduli_along_x_y_z_GPa": [44.8, 34.2, 27.8], "linear_compressibilities_along_x_y_z_per_TPa": [8.82, 7.73, 1.2], "longitudinal_sound_speed_km_per_s": 3.91, "transverse_sound_speed_km_per_s": 1.56, "mean_sound_speed_km_per_s": 1.77, "debye_temperature_K": 187, "minimum_lattice_thermal_conductivity_W_per_m_K": 0.49}, "measured": ["Measured on Ag2GeS3 (orthorhombic, Cmc21): density 4.828 g/cm³ (calculated from lattice parameters, X-ray)."], "structure": {"cell": {"a": 3.761, "b": 11.754, "c": 6.039}, "sites": [["Ag", "4d", 0, 0.342, 0], ["Ge", "2a", 0, 0, 0.028], ["S", "2b", 0, 0.5, 0.2902], ["S", "4d", 0, 0.1575, 0.2161]], "relaxed_in": "r²SCAN", "starting_structure": "a calculated one from the Alexandria database"}, "ground_state": {"method": "r²SCAN", "program": "dft", "energy_above_hull_meV_per_atom": 28, "magnetic_order": "none"}, "notes_on_the_results": {"notes": ["The crystal is so anisotropic that its polycrystal's shear modulus, and what follows from that, is only a rough guide.", "The remaining notes are on the crystal's structure and ground state.", "The crystal lies 28 meV per atom above another structure of this formula, one from our own calculations in space group Cc.", "Another structure of this formula, one from the Materials Project in space group Cmc2_1, lies 22 meV per atom below the crystal."]}, "run_times": {"this_property": ["r²SCAN relaxation in a fixed cell for the elastic constants, 7 runs (6 atoms, 5,324 k-points): from 2.8 min (4 steps) to 9.4 min (8 steps) on 16 vCPUs (AMD EPYC), summing to 47 min.", "r²SCAN single point for the elastic constants (6 atoms, 5,324 k-points): 32 s on 16 vCPUs (AMD EPYC).", "Together these used 13 vCPU-hours."]}}